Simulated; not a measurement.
{"formula": "MnPdZn2", "space_group": "I4/mmm", "property": "altermagnetism and spin splitting", "method": {"name": "r²SCAN", "program": "dft", "known_error": "Its classing of a given order agreed with a second analysis for all 137 antiferromagnets in our tests, so it is as sure as the calculated order and structure."}, "notes": ["In the calculated order, spins are opposed in half of the Mn–Mn pairs at 3.87 Å and in half at 4.68 Å. The real crystal's pattern can be another.", "The remaining notes are on the crystal's structure and ground state.", "r²SCAN can give a metal moments that are too large, or that the real one lacks, and can choose the wrong order."], "caution": "The crystal's structure or ground state is in some doubt; see the notes after the results.", "values": {"is_altermagnet": false, "largest_spin_moment_within_a_sphere_μB": 4.0}, "structure": {"cell": {"a": 3.867, "c": 7.594}, "sites": [["Mn", "2a", 0, 0, 0], ["Pd", "2b", 0, 0, 0.5], ["Zn", "4d", 0, 0.5, 0.25]], "relaxed_in": "r²SCAN", "starting_structure": "a calculated one from the Open Quantum Materials Database"}, "ground_state": {"method": "r²SCAN", "program": "dft", "energy_above_hull_meV_per_atom": 0, "magnetic_order": "antiferromagnetic"}, "notes_on_the_results": {"notes": ["It isn't an altermagnet, since a translation takes one spin's atoms to the other's, which makes the two spins' bands the same at every k-point. None of the orders that were searched is one.", "The remaining notes are on the crystal's structure and ground state.", "In its magnetic order, a distortion strains the crystal by up to 1.9% and shifts atoms by up to 0.03 Å, which is averaged out in the structure that is given."]}}